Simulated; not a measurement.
{"formula": "Ca2B5O9Cl·H2O", "space_group": "P1", "property": "a calculation that gave no result", "of": {"calculation": "a switching path"}, "method": {"name": "a switching path, for the crystal as relaxed in r²SCAN", "program": "The DFT code for the ground state"}, "notes": ["The remaining notes are on the crystal's structure and ground state.", "The gap in r²SCAN is typically 20 to 30% too narrow, by our tests."], "structure": {"cell": {"a": 6.272, "b": 6.464, "c": 6.563, "alpha": 74.04, "beta": 61.78, "gamma": 61.38}, "sites": [["Ca", "1a", 0, 0, 0], ["Ca", "1a", 0.1036, 0.5505, 0.5541], ["H", "1a", 0.6847, 0.5184, 1.0169], ["H", "1a", 0.9235, 0.4782, 0.0678], ["B", "1a", 0.0353, 0.0987, 0.5284], ["B", "1a", 0.3916, 0.997, 0.1326], ["B", "1a", 0.5037, 0.8779, 0.463], ["B", "1a", 0.6225, 0.4296, 0.5481], ["B", "1a", 0.6338, 0.0219, 0.6832], ["O", "1a", 0.1344, 0.0335, 0.2903], ["O", "1a", 0.2446, 0.0572, 0.5883], ["O", "1a", 0.4299, 0.9968, 0.9114], ["O", "1a", 0.469, 0.6551, 0.4997], ["O", "1a", 0.5208, 0.2694, 0.5897], ["O", "1a", 0.5857, 0.9441, 0.205], ["O", "1a", 0.7011, 0.8544, 0.5295], ["O", "1a", 0.8682, 0.3576, 0.5415], ["O", "1a", 0.8796, 0.969, 0.7006], ["O", "1a", 0.8769, 0.4339, 0.9694], ["Cl", "1a", 0.2901, 0.5296, 0.0806]], "relaxed_in": "r²SCAN", "starting_structure": "a measured one from the Crystallography Open Database"}, "ground_state": {"method": "r²SCAN", "program": "dft", "energy_above_hull_meV_per_atom": 0, "magnetic_order": "none"}, "notes_on_the_results": {"notes": ["The polarisation would be the change from a reference, a non-polar structure halfway to the reversed crystal, and each one that DFT was given couldn't be relaxed, or changed too far as it relaxed. The search found only far references, which take a large shear, or a shift of over 1.2 Å for some atom or 0.56 Å as a root mean square. A real crystal may well not switch by so long a route."]}, "run_times": {"this_calculation": ["r²SCAN relaxation, 2 runs (20 atoms): 5 s (45 k-points, 2 steps) and 36 s (4×4×4 k-mesh, 26 steps) on 16 vCPUs (AMD EPYC).", "r²SCAN single point (20 atoms, 200 k-points): 11 s on 16 vCPUs (AMD EPYC).", "Together these used 14 vCPU-minutes."]}}